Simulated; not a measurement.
{"formula": "PdAu2Bi2Sb2", "space_group": "C2/m", "property": "band gap", "method": {"name": "HSE06, without phonons or spin–orbit coupling, but for the values that name the coupling", "program": "dft", "known_error": "In our tests HSE06 closed several narrow gaps, of up to 0.3 eV, and an optical one of 0.75 eV. A zero can also be false where the real crystal has a lower symmetry."}, "caution": "The crystal's structure or ground state is in some doubt; see the notes after the results.", "structure": {"cell": {"a": 12.953, "b": 4.169, "c": 7.323, "beta": 119.96}, "sites": [["Pd", "2a", 0, 0, 0], ["Au", "4i", 0.1648, 0, 0.8308], ["Bi", "4i", 0.4847, 0, 0.7259], ["Sb", "4i", 0.2401, 0, 0.2807]], "relaxed_in": "r²SCAN+rVV10", "starting_structure": "a calculated one from the Alexandria database"}, "values": {"band_gap_eV": 0.0, "band_gap_with_spin_orbit_eV": 0.0}, "ground_state": {"method": "r²SCAN+rVV10", "program": "dft", "energy_above_hull_meV_per_atom": 91, "band_gap_eV": 0.0, "band_gap_with_spin_orbit_eV": 0.0, "magnetic_order": "none"}, "notes_on_the_results": {"notes": ["When HSE06 is made self-consistent with spin–orbit coupling, there is still no gap.", "The remaining notes are on the crystal's structure and ground state.", "Started from a learned potential's guess instead, DFT relaxes the crystal into another form, with space group C2/m and 24.58 Å³ per atom, which is 14 meV per atom lower, and which the energy above the hull doesn't count."]}, "run_times": {"this_property": ["HSE06 single point with band energies (7 atoms, 108 k-points, bands at 11 k-points): 47 s on 16 vCPUs (Intel Xeon).", "r²SCAN+SOC single point with band energies (7 atoms, 189 k-points, with a search for the band edges over many further k-points): 39 s on 16 vCPUs (Intel Xeon).", "HSE06+SOC single point with band energies (7 atoms, 108 k-points, bands at 2 k-points): 4.5 min on 32 vCPUs (Intel Xeon).", "r²SCAN single point (7 atoms, 54 k-points): 9 s on 4 vCPUs (Intel Xeon).", "r²SCAN single point (7 atoms, 576 k-points): 6 s on 16 vCPUs (AMD EPYC).", "r²SCAN single point with band energies (7 atoms, 288 k-points, bands at 369 k-points): 9 s on 16 vCPUs (AMD EPYC).", "Together these used 2.9 vCPU-hours."]}}